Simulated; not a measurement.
{"formula": "La3Co2Sn3", "space_group": "C2/m", "property": "electric field gradients and quadrupole couplings", "method": {"name": "r²SCAN", "program": "dft", "known_error": "In our tests on 74 crystals, none a known magnet or with a U, 83 quadrupole couplings lay typically 10% from the measured ones, but small ones can be far off, and in four salts with nearly degenerate d orbitals Fe's Mössbauer splittings were mostly 1.6 to 3 times too large."}, "notes": ["The gradients are for atoms at rest. Vzz is the tensor's principal value of largest size. A coupling is the size of eQVzz/h, for the isotope's tabulated quadrupole moment Q (Stone, IAEA, INDC(NDS)-0833, 2021). A site's number counts its element's sites in the structure's order.", "Spin–orbit coupling is left out, which can move the gradients at and beside Sn. In our tests it moved some heavy elements' by next to nothing, and Bi's in Bi₂Se₃ by over half.", "The gradients are those of the magnetic state, whose order, uneven filling of the orbitals or slight distortion can give a site a gradient or an asymmetry that the structure's symmetry forbids. Where it makes a site's atoms differ, the largest is given. An NQR line leaves out the hyperfine field of that order, which would split it.", "The remaining notes are on the crystal's structure and ground state.", "r²SCAN puts the magnetic metals Cr, Fe and Co too low in energy beside many of their compounds, so one that has been made can seem unstable, most of all where that element is among its competing phases."], "caution": "Some of these results are doubtful; see the notes after them.", "values": {"sites": {"La1": {"Vzz_1e21_V_per_m2": 7.78, "asymmetry": 0.41, "isotope": "139La", "quadrupole_coupling_size_MHz": 38.7, "highest_NQR_line_MHz": 8.16}, "La2": {"Vzz_1e21_V_per_m2": 7.98, "asymmetry": 0.33, "isotope": "139La", "quadrupole_coupling_size_MHz": 39.7, "highest_NQR_line_MHz": 8.42}, "Co": {"Vzz_1e21_V_per_m2": 7.98, "asymmetry": 0.02, "Vzz_axis": "towards a neighbouring La", "isotope": "59Co", "quadrupole_coupling_size_MHz": 81.1, "highest_NQR_line_MHz": 17.4}, "Sn1": {"Vzz_1e21_V_per_m2": -23.5, "asymmetry": 0.46}, "Sn2": {"Vzz_1e21_V_per_m2": -13.8, "asymmetry": 0.92}}}, "structure": {"cell": {"a": 17.08, "b": 4.573, "c": 5.138, "beta": 98.53}, "sites": [["La", "2a", 0, 0, 0], ["La", "4i", 0.1685, 0, 0.578], ["Co", "4i", 0.2131, 0, 0.1], ["Sn", "2d", 0, 0.5, 0.5], ["Sn", "4i", 0.3548, 0, 0.9479]], "relaxed_in": "r²SCAN", "starting_structure": "a calculated one from the Alexandria database"}, "ground_state": {"method": "r²SCAN", "program": "dft", "energy_above_hull_meV_per_atom": 160, "magnetic_order": "antiferromagnetic", "kind_of_order_is_decided_in_this_method": false}, "notes_on_the_results": {"notes": ["By Löwdin's projections, Co's d orbitals hold 8.01 electrons, and dxy + dx²−y² − (dxz + dyz)/2 − dz² is −0.04, with z along the axis of Vzz. These counts move charge from anions to cations, so they compare only between sites with like neighbours, and to about 0.03 electron. A positive imbalance makes Vzz more positive, but uneven p orbitals, which aren't counted, often outweigh it.", "At La1, La2, Sn1 and Sn2, a coarser mesh of k-points may change the gradient by up to a quarter, or by 0.04 × 10²¹ V/m² where it is small.", "Where the asymmetry is near 1, Vzz's sign and axis say little.", "The remaining notes are on the crystal's structure and ground state.", "The magnetic order is undecided, since the lowest states are too close to rank with confidence. DFT often gives a metal weak moments that the real one lacks, so this one's may not be real."]}, "run_times": {"this_property": ["r²SCAN single point with electric field gradients, 2 runs (16 atoms, spin-polarised): 2.1 min (240 k-points) and 3.8 min (480 k-points) on 16 vCPUs (AMD EPYC).", "r²SCAN single point (16 atoms, 240 k-points, spin-polarised): 2.4 min on 16 vCPUs (AMD EPYC).", "Together these used 2.2 vCPU-hours."]}}